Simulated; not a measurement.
{"formula": "AgSeF6", "space_group": "P312", "property": "plasma frequency and Fermi velocity", "method": {"name": "r²SCAN", "program": "The DFT code and BoltzTraP2 26.3.1", "known_error": "In our tests on 28 metals, its plasma frequencies missed the measured ones by 13% in the median and were mostly too high, most of all in the magnets Fe and FeSn, at 1.7 and 2.6 times the measured."}, "notes": ["BoltzTraP2 interpolated the bands from 231 irreducible k-points. The sums over the Fermi surface are at 300 K, without spin–orbit coupling. The plasma frequency is Drude's, unscreened. All electrons are taken to have one mean free path λ, which isn't calculated. Correlations that make electrons heavier are left out."], "caution": "The crystal's structure or ground state is in some doubt; see the notes after the results.", "structure": {"cell": {"a": 5.204, "c": 5.044}, "sites": [["Ag", "1a", 0, 0, 0], ["Se", "1d", "1/3", "2/3", 0.5], ["F", "6l", 0.0478, 0.3733, 0.2831]], "relaxed_in": "r²SCAN", "starting_structure": "a calculated one from the Alexandria database"}, "values": {"plasma_frequency_eV": 2.12, "rms_fermi_velocity_1e5_m_per_s": 3.08, "resistivity_times_mean_free_path_1e-16_ohm_m2": 34.2, "lowest_plasma_frequency_eV": 1.88, "highest_plasma_frequency_eV": 2.54, "resistivity_times_mean_free_path_along_best_axis_1e-16_ohm_m2": 23.8, "resistivity_times_mean_free_path_along_worst_axis_1e-16_ohm_m2": 43.8}, "ground_state": {"method": "r²SCAN", "program": "dft", "energy_above_hull_meV_per_atom": 86, "magnetic_order": "none"}, "notes_on_the_results": {"notes": ["The plasma frequency is 1.88 eV in the ab plane and 2.54 along c, with a root mean square of 2.12. On their own k-mesh, these sums have 0.27 states per eV and atom at the Fermi level.", "The resistivity times λ is 43.8 × 10⁻¹⁶ Ω m² in the ab plane and 23.8 along c, with a harmonic mean of 34.2.", "The remaining notes are on the crystal's structure and ground state.", "In our runs, under 1% of the halogen-rich crystals that began from a measured structure were metals without moments. So the real crystal may distort, split its valences or take moments, and have a gap, though HSE06 seldom opened one in such a metal's own structure."]}, "run_times": {"this_property": ["r²SCAN single point with band energies (8 atoms, 8×8×8 k-mesh, bands at 88 k-points): 18 s on 4 vCPUs (AMD EPYC).", "r²SCAN single point with band energies, 2 runs (8 atoms, 8×8×8 k-mesh): 8 s (bands at 231 k-points) and 12 s (bands at 320 k-points) on 16 vCPUs (AMD EPYC).", "BoltzTraP2, band interpolation and Boltzmann transport, 2 runs (8 atoms, 1 band): 2 s (88 irreducible k-points) and 2 s (231 irreducible k-points) on 4 vCPUs (AMD EPYC).", "Together these used 6.8 vCPU-minutes."]}}